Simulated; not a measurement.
{"what": "Modifying a surface, as before an etch: added F, on bare diamond(100), with symmetric dimers (2×1)", "coverage": "16 F atoms in the cell, which is 15.8 per nm², or 1 for each (1×1) cell of the unreconstructed face", "series": "The coverage changes, through 2, 4, 8, 12, 16, 20 and 24 in the cell.", "method": "Plane-wave PAW DFT in our DFT code, with a smooth cutoff centred on 570 eV, a Γ-centred 3×3 mesh, a dipole correction, and Gaussian smearing of 0.02 eV, extrapolated to zero. Slabs and gases were relaxed in r²SCAN+rVV10. RPBE, rev-vdW-DF2 and HSE06 are single points on the r²SCAN+rVV10 structures and lattice, and of those only rev-vdW-DF2 has dispersion. The cell keeps the untreated lattice, so a modified layer can be strained. Energies have no zero-point, thermal or spin–orbit terms, and none is a barrier. Each slab's energy had a search for lower electronic states, spin-polarised ones included (a lighter one in HSE06). Each gas is the lowest of a few shapes, in each functional's own lowest spin, which needn't be the measured ground state.", "starting_surface": "C₁₂₈H₁₆, over 101.2 Å². The slab was cut from the bulk crystal, with 8 atomic layers and a back of H-ended dimers. The lowest 3 layers and their H are held. In r²SCAN+rVV10 this slab is slightly lower with weak magnetic moments, which may be an artefact of the functional.", "search": "Basin hopping with short anneals, on the learned potentials PET-MAD-XS and PET-MAD-S (1.6), which have no spin, tried 21,339 structures, with the added atoms on the surface, in its bonds and beneath it. The lowest structures from other starting surfaces, at a lower coverage (repeated at other sites) and with other added elements were also tried here, first on a learned potential. The surface's own atoms could move, but none was added or lost. A structure didn't count if a molecule had come off, if two like added atoms had bonded, if one lay among the held atoms, or if it stood over 6 Å above the starting top. DFT calculated 4 of them and relaxed 2, with PET-MAD-S choosing the optimiser's steps. The lowest in this cell needn't be the real surface's form, nor one that it can reach.", "known_errors": "This kind's check against measurements passed for structures, and missed for energies and levels. In r²SCAN+rVV10, 25 bond lengths of adatoms on metals, Si and Ge were off by a mean 1.3% (0.03 Å), and the commonest site was right in all 30 layers, though for I on Ni(100) the lowest structure was a rebuilt one, and not the measured overlayer. It overbound H, O, Cl and I on metals by a mean 12% of the bond to the free atom (0.41 eV in 14 cases, against a mark of 8%), and by 28% in the four with a halogen. On those 14, rev-vdW-DF2 erred by 12% and RPBE by 5%. They take the lowest calculated coverage, which can be below the measured one. In r²SCAN+rVV10, eight changes of a work function, ionisation energy or electron affinity were off by a mean 38% (0.51 eV, against a mark of 25%), and 11 of 12 measured signs were right. The largest error was 87% (2.6 eV), for O on diamond, where the search found a rebuilt layer that the real surface needn't have. No binding energy was checked on a semiconductor. Against nine measured enthalpies of reactions among main-group gases, the bare electronic energies were off by a mean 2% (0.16 eV) in r²SCAN+rVV10, 8% in RPBE, 5% in rev-vdW-DF2 and 2% in HSE06. Against four of tungsten's fluorides, which also lack spin–orbit coupling, r²SCAN+rVV10 overbound by a mean 7% (0.9 eV). Removal energies haven't been checked against measurements, and aren't etch rates. They can jump by several eV between coverages, with how well the hole heals. Of about 1,600 whose remaining atoms another calculation also reached, a fifth were over 10% lower with the rest in its lowest known form. RPBE's removal energies can be far below the others'. In one test each on Si, TiN and HfO₂, relaxing the slabs in RPBE at its own volume raised them by 1, 5 and 19% (up to 0.65 eV), which closed under a fifth of that difference. A second search, twice as hard and from another seed, ended over 0.05 eV a cell above or below the first in 3 of 78 plain overlayers, and in 33 of 76 rebuilt layers. Those 33 differed by a median 3% of the mean reaction energy (0.04 eV), and four by over 10%. On the same structures and one k-point, VASP differed from our DFT code by a mean 0.7% in both 173 reaction energies (0.01 eV) and 100 removal energies (0.03 eV).", "lowest_structure_in_r²SCAN+rVV10": "The added atoms lie on the surface, and break none of its back bonds.", "reaction_energies_eV (negative is downhill)": [{"reaction": "1/2 F₂(g) → F(surface)", "mean_from_the_starting_surface": {"r²SCAN+rVV10": -3.81, "RPBE": -3.24, "rev-vdW-DF2": -3.58, "HSE06": -3.72}, "methods_on_its_sign": "they agree", "mean_from_12_to_16_in_the_cell": {"r²SCAN+rVV10": -3.64, "RPBE": -2.97, "rev-vdW-DF2": -3.38, "HSE06": -3.51}}, {"reaction": "F(g) → F(surface)", "mean_from_the_starting_surface": {"r²SCAN+rVV10": -4.68, "RPBE": -4.22, "rev-vdW-DF2": -4.76, "HSE06": -4.49}, "methods_on_its_sign": "they agree"}, {"reaction": "HF(g) → F(surface) + 1/2 H₂(g)", "mean_from_the_starting_surface": {"r²SCAN+rVV10": -1.0, "RPBE": -0.54, "rev-vdW-DF2": -0.87, "HSE06": -0.81}, "methods_on_its_sign": "they agree"}], "taking_off_an_atom": {"about": "The energy to take one atom of the surface into the gas, alone or with ligands from within 5 Å. PET-MAD-S ranked up to 12 unlike atoms that have enough within that reach, mostly with only their own and the nearest others, and DFT relaxed what the easiest of those left behind. That had no further search, so each value is an upper bound on its reaction's energy in this cell. A lone atom was taken from a modified site. Bonds and moves are net changes, since a like atom can drop into the hole. Only these products were tried.", "from_this_surface": [{"leaves_as": "CF(g)", "its_unpaired_electrons_in_r²SCAN+rVV10": 1, "energy_eV": {"r²SCAN+rVV10": 8.59, "RPBE": 7.4, "rev-vdW-DF2": 8.44, "HSE06": 8.8}, "methods_on_the_sign": "they agree", "bonds_cut": {"C–C": 3}, "its_ligands": "It had 1 of its 1 ligand already.", "atoms_tried": 3, "largest_move_of_the_rest_Å": 0.76}, {"leaves_as": "CF₂(g)", "its_unpaired_electrons_in_r²SCAN+rVV10": 0, "energy_eV": {"r²SCAN+rVV10": 7.65, "RPBE": 6.13, "rev-vdW-DF2": 7.35, "HSE06": 7.6}, "methods_on_the_sign": "they agree", "bonds_cut": {"C–C": 3, "C–F": 1}, "its_ligands": "It had 1 of its 2 ligands, and took 1 from other atoms.", "atoms_tried": 3, "largest_move_of_the_rest_Å": 0.25}, {"leaves_as": "CF₄(g)", "its_unpaired_electrons_in_r²SCAN+rVV10": 0, "energy_eV": {"r²SCAN+rVV10": 7.12, "RPBE": 5.45, "rev-vdW-DF2": 7.03, "HSE06": 6.82}, "methods_on_the_sign": "they agree", "bonds_cut": {"C–F": 3, "C–C": 3}, "its_ligands": "It had 1 of its 4 ligands, and took 3 from other atoms.", "atoms_tried": 3, "largest_move_of_the_rest_Å": 0.37}], "from_the_starting_surface": [{"leaves_as": "C(g)", "its_unpaired_electrons_in_r²SCAN+rVV10": 2, "energy_eV": {"r²SCAN+rVV10": 9.87, "RPBE": 9.75, "rev-vdW-DF2": 10.45, "HSE06": 10.34}, "methods_on_the_sign": "they agree", "bonds_cut": {"C–C": 3}, "atoms_tried": 3, "largest_move_of_the_rest_Å": 0.55, "doubts": ["Some of these results are doubtful; see the notes after them."], "notes_on_the_results": {"doubts": ["In r²SCAN+rVV10 the program warned of: unconfirmed state.", "In RPBE the program warned of: unconfirmed state.", "In rev-vdW-DF2 the program warned of: unconfirmed state."]}}]}, "the_modified_layer": {"about": "All in r²SCAN+rVV10, as means over each group. For the surface's own atoms, two numbers are the values before and after the modification. Bonds are judged by distance. A back bond joins two of the starting surface's atoms, other than H and terminal groups, and counts as broken once it's 25% longer or another atom has gone into it. ICOHP (more negative for a stronger covalent bond, and not a bond energy) and the bond order ICOBI come from our DFT code's own, still provisional projection, and compare only between bonds of the same elements. Bader's charges are left out where their basins are in doubt. Löwdin's depend on the projection, and show only trends.", "added_atoms": [{"atoms": "16 F, bonded to 1 C", "height_over_those_Å": 1.27, "Bader_charge_e": -0.65, "Löwdin_charge_e": -0.22, "F–C": {"length_Å": 1.347, "ICOHP_eV": -13.04, "ICOBI": 0.92}}], "lowest_and_highest_added_atom_over_the_starting_top_Å": [1.33, 1.37], "mean_distance_to_the_nearest_like_added_atom_Å": {"F": 2.5}, "the_surface's_atoms": [{"atoms": "16 C, bonded to 1 F of the added atoms", "rise_Å": 0.09, "Bader_charge_e": [-0.04, 0.65], "change_of_Löwdin_charge_e": 0.31, "size_of_the_Hirshfeld_moment_μB": [0.26, 0], "back_bonds_an_atom": {"before": 3.0, "kept": 3.0}, "kept_back_bonds": {"to": "C", "length_Å": [1.469, 1.566], "ICOHP_eV": [-12.84, -10.18], "ICOBI": [1.185, 0.917]}}], "broken_back_bonds_in_the_cell": 0, "the_cell's_net_and_summed_absolute_moments_μB": {"before": [0.0, 4.2]}}, "levels_eV": {"about": "The edges are the highest filled and lowest empty levels on the mesh, from the vacuum over the top face. The whole slab's are often states of its untreated back. They are a thin slab's, which may be surface states, and aren't the bulk's ionisation energy or electron affinity.", "edges": {"r²SCAN+rVV10": {"before": {"whole_slab": [-5.97, -4.09]}, "after": {"whole_slab": [-8.27, -4.6]}}, "HSE06": {"before": {"whole_slab": [-6.35, -3.8]}, "after": {"whole_slab": [-9.03, -4.96]}}}, "rise_of_the_vacuum_level_over_the_held_atoms'_potential": {"r²SCAN+rVV10": 1.54, "RPBE": 1.37, "rev-vdW-DF2": 1.39, "HSE06": 1.71}}, "other_structures": {"others_that_r²SCAN+rVV10_relaxed_to_within_0.01_to_0.2_eV_a_cell": 0, "some_with_other_sites_or_bonds (which needn't be the next lowest)": [{"r²SCAN+rVV10_energy_above_this_one_eV_a_cell": 0.51, "added_atoms": "16 F bonded to 1 C. Broken bonds of the surface's own: 8. New ones: 8."}]}, "structure": {"about": "Relaxed in r²SCAN+rVV10, in Cartesian Å, and without its 64 deepest atoms.", "cell": [[10.062, 0.0, 0.0], [0.0, 10.062, 0.0], [0.0, 0.0, 27.0]], "added": ["F 5.03 3.78 10.40", "F 7.55 3.78 10.40", "F 2.52 3.78 10.40", "F 5.03 8.81 10.40", "F 7.55 8.81 10.40", "F 0.00 3.78 10.40", "F 2.52 8.81 10.39", "F 0.00 8.81 10.39", "F 5.03 1.25 10.36", "F 0.00 1.25 10.36", "F 7.55 6.28 10.36", "F 2.52 6.28 10.36", "F 0.00 6.28 10.36", "F 7.55 1.25 10.36", "F 2.52 1.25 10.36", "F 5.03 6.28 10.36"], "others": ["C 7.55 3.35 9.12", "C 0.00 3.35 9.12", "C 2.52 3.35 9.12", "C 5.03 3.35 9.12", "C 7.55 8.38 9.12", "C 0.00 8.38 9.12", "C 2.52 8.38 9.12", "C 5.03 8.38 9.12", "C 7.55 1.72 9.10", "C 0.00 1.72 9.10", "C 2.52 1.72 9.10", "C 5.03 1.72 9.10", "C 7.55 6.76 9.10", "C 5.03 6.76 9.10", "C 0.00 6.76 9.10", "C 2.52 6.76 9.10", "C 6.29 3.72 8.32", "C 8.80 3.72 8.32", "C 3.77 3.72 8.32", "C 1.26 3.72 8.32", "C 6.29 8.75 8.32", "C 8.80 8.75 8.32", "C 1.26 8.75 8.32", "C 3.77 8.75 8.32", "C 6.29 6.39 8.29", "C 3.77 6.39 8.29", "C 6.29 1.36 8.29", "C 3.77 1.36 8.29", "C 8.80 6.39 8.29", "C 1.26 6.39 8.29", "C 8.80 1.36 8.29", "C 1.26 1.36 8.29", "C 6.29 5.04 7.50", "C 8.80 5.04 7.50", "C 3.77 5.04 7.50", "C 1.26 5.04 7.50", "C 6.29 0.01 7.50", "C 3.77 0.01 7.50", "C 8.80 0.01 7.50", "C 1.26 0.01 7.50", "C 6.29 2.56 7.32", "C 8.80 2.56 7.32", "C 3.77 2.56 7.32", "C 6.29 7.59 7.32", "C 3.77 7.59 7.32", "C 1.26 2.56 7.32", "C 8.80 7.59 7.32", "C 1.26 7.59 7.32", "C 5.03 5.04 6.57", "C 7.55 5.04 6.57", "C 0.00 5.04 6.57", "C 2.52 5.04 6.57", "C 5.03 0.01 6.57", "C 7.55 0.01 6.57", "C 0.00 0.01 6.57", "C 2.52 0.01 6.57", "C 5.03 2.56 6.46", "C 7.55 2.56 6.46", "C 0.00 2.56 6.46", "C 2.52 2.56 6.46", "C 5.03 7.59 6.46", "C 7.55 7.59 6.46", "C 0.00 7.59 6.46", "C 2.52 7.59 6.46", "C 5.03 6.29 5.68", "C 7.55 6.29 5.68", "C 0.00 6.29 5.68", "C 2.52 6.29 5.68", "C 5.03 1.26 5.68", "C 7.55 1.26 5.68", "C 0.00 1.26 5.68", "C 2.52 1.26 5.68", "C 5.03 3.82 5.57", "C 7.55 3.82 5.57", "C 0.00 3.82 5.57", "C 2.52 3.82 5.57", "C 5.03 8.85 5.57", "C 7.55 8.85 5.57", "C 2.52 8.85 5.57", "C 0.00 8.85 5.57"]}, "run_times": ["r²SCAN+rVV10 relaxation of the starting surface in our DFT code, with other functionals' single points (144 atoms): 2,129 s on 16 vCPUs (AMD EPYC).", "r²SCAN+rVV10 relaxations of a gas in our DFT code, with other functionals' single points, 8 runs (1 to 5 atoms): 29 to 1,851 s each on 8 vCPUs (AMD EPYC).", "relaxations with the treatment undone, on the learned potential PET-MAD-S (1.6): 55 s on 16 vCPUs (AMD EPYC).", "r²SCAN+rVV10 relaxations of the surfaces that products leave behind, in our DFT code, with other functionals' single points, 3 runs (143 to 158 atoms): 2,890 to 10,159 s each on 16 vCPUs (AMD EPYC, Intel Xeon).", "HSE06 single points in our DFT code, from r²SCAN+rVV10's states, 2 runs (143 to 155 atoms): 88 to 136 s each on one H200.", "basin hopping on the learned potentials PET-MAD-XS and PET-MAD-S (1.6), 2 runs (160 atoms): 4,456 to 7,739 s each on 16 vCPUs (AMD EPYC).", "r²SCAN+rVV10 relaxations of a coverage's candidates in our DFT code, with other functionals' single points (160 atoms): 1,197 s on 16 vCPUs (AMD EPYC).", "relaxations with a learned potential, and not DFT, 5 runs (160 atoms): 1 to 2 s each on one shared H100.", "HSE06 single points in our DFT code, from r²SCAN+rVV10's states (158 atoms): 51 s on one H100."]}